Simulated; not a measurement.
{"formula": "Na2HgO2", "space_group": "I4/mmm", "property": "Seebeck coefficient against doping and temperature", "of": {"carriers": "electrons"}, "method": {"name": "Boltzmann equation at a constant relaxation time, on r²SCAN's bands with spin–orbit coupling", "program": "The DFT code and BoltzTraP2 26.3.1", "known_error": "In our only tests with gaps over 1 eV in r²SCAN, on three oxides and TiCoSb, whose gaps reach 2.2 eV, it fell short of all 14 measured coefficients, typically by a third."}, "notes": ["BoltzTraP2 interpolated the bands from 290 k-points that symmetry leaves distinct, and misses further points near the edges by about 1 meV.", "Each mass is that of one parabolic band with as many electrons and the same conductivity or Seebeck coefficient.", "While one sign of carrier conducts, the coefficient depends on how the relaxation time changes with energy, and not on its length. The second set of values has scattering in proportion to the density of states, which in doped crystals missed measurements by more, nearly always falling short, and sometimes had the wrong sign.", "The highest power factor is sought among the dopings of 10¹⁷ to 10²¹ per cm³ that give the coefficient the carriers' own sign, and leave the Fermi level within 0.5 eV of the gap.", "Doping only moves the Fermi level in the static crystal's bands, which is crude at 10²¹ per cm³. Phonon drag and polarons are left out, and whether the crystal can be so doped or so heated isn't calculated.", "The remaining notes are on the crystal's structure and ground state.", "The gap in r²SCAN is typically 20 to 30% too narrow, by our tests."], "caution": "Some of these results are doubtful; see the notes after them.", "values": {"net_doping_per_cm3": [1e+18, 1e+19, 1e+20, 1e+21], "seebeck_coefficient_microvolt_per_K": {"300 K": [-612, -414, -217, -48], "600 K": [-673, -475, -277, -89], "900 K": [-709, -511, -313, -120]}, "seebeck_coefficient_with_scattering_by_density_of_states_microvolt_per_K": {"300 K": [-596, -399, -207, -44], "600 K": [-665, -466, -269, -79], "900 K": [-698, -499, -301, -104]}, "seebeck_coefficient_by_axis_microvolt_per_K": {"a": {"300 K": [-612, -414, -217, -48], "600 K": [-674, -475, -277, -88], "900 K": [-709, -510, -312, -119]}, "c": {"300 K": [-579, -381, -188, -43], "600 K": [-663, -465, -271, -133], "900 K": [-760, -563, -370, -230]}}, "conductivity_over_relaxation_time_1e18_per_ohm_m_s": {"300 K": [0.041, 0.41, 4.1, 38], "600 K": [0.039, 0.39, 3.9, 37], "900 K": [0.038, 0.38, 3.8, 36]}, "conductivity_over_relaxation_time_by_axis_1e18_per_ohm_m_s": {"a": {"300 K": [0.06, 0.6, 6.0, 57], "600 K": [0.058, 0.58, 5.8, 55], "900 K": [0.057, 0.57, 5.6, 53]}, "c": {"300 K": [0.0019, 0.019, 0.17, 1.2], "600 K": [0.0015, 0.015, 0.15, 1.3], "900 K": [0.0016, 0.016, 0.16, 1.8]}}, "fermi_level_above_the_conduction_band_bottom_eV": {"300 K": [-0.13, -0.07, 0.0, 0.15], "600 K": [-0.29, -0.18, -0.05, 0.15], "900 K": [-0.48, -0.3, -0.11, 0.14]}, "conductivity_mass_in_electron_masses": {"300 K": [0.69, 0.69, 0.7, 0.74], "600 K": [0.71, 0.71, 0.72, 0.75], "900 K": [0.74, 0.74, 0.74, 0.78]}, "seebeck_mass_in_electron_masses": {"300 K": [2.5, 2.5, 2.4, 1.6], "600 K": [2.0, 2.0, 2.0, 1.6], "900 K": [1.8, 1.8, 1.7, 1.5]}, "highest_power_factor_over_relaxation_time_1e10_W_per_m_K2_s": {"300 K": 20, "600 K": 40, "900 K": 58}, "doping_at_that_power_factor_per_cm3": {"300 K": 2e+20, "600 K": 4e+20, "900 K": 5e+20}, "seebeck_coefficient_at_that_power_factor_microvolt_per_K": {"300 K": -169, "600 K": -170, "900 K": -170}, "gap_of_these_bands_eV": 2.0}, "structure": {"cell": {"a": 3.388, "c": 13.296}, "sites": [["Na", "4e", 0, 0, 0.3229], ["Hg", "2a", 0, 0, 0], ["O", "4e", 0, 0, 0.1487]], "relaxed_in": "r²SCAN", "starting_structure": "a measured one from the Crystallography Open Database"}, "ground_state": {"method": "r²SCAN", "program": "dft", "energy_above_hull_meV_per_atom": 0, "magnetic_order": "none"}, "notes_on_the_results": {"notes": ["The bands have a gap of 2.00 eV, against a gap of 2.09 eV without spin–orbit coupling.", "Within 0.3 eV of their bottom, the conduction bands have minima at a point near k = (0.51, 0, 0.01) (4 valleys) and at Γ (one valley, 0.30 eV higher). Here k is in the reciprocal axes of the conventional cell. Valleys with a barrier of under 15 meV between them count as one.", "The values without an axis are for grains of all orientations side by side. It can conduct under 5% as well along c as it does at best, so the coefficient there is of little use.", "The remaining notes are on the crystal's structure and ground state.", "Learned potentials relaxed some other structures of this formula and put them higher, and DFT didn't calculate them, so one may still be lower."]}, "run_times": {"this_property": ["r²SCAN+SOC single point with band energies (5 atoms, 147 k-points, bands at 60 k-points): 13 s on 4 vCPUs (AMD EPYC).", "r²SCAN+SOC single point with band energies, 2 runs (5 atoms, 147 k-points): 8 s (bands at 147 k-points) and 8 s (bands at 123 k-points) on 16 vCPUs (AMD EPYC).", "BoltzTraP2, band interpolation and Boltzmann transport (5 atoms, 5 bands, 290 irreducible k-points): 6 s on 4 vCPUs (AMD EPYC).", "BoltzTraP2, band interpolation and search for valleys (5 atoms, 5 bands, 290 irreducible k-points): 4 s on 4 vCPUs (AMD EPYC).", "Together these used 5.8 vCPU-minutes."]}}